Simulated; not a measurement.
{"formula": "CrMn2Fe", "space_group": "P4/mmm", "property": "magnetic ground state among collinear orders", "method": {"name": "r²SCAN", "program": "dft", "known_error": "On metals of V to Ni other than oxides and halides in our tests, it told rightly whether a magnet has a net moment or is an antiferromagnet in 82 of 96, made strong magnets' net moments 14% too large on average, and gave moments to 13 of 22 that have no magnetic order. Its competing phases and elements may have used any of our builds. Put on one zero, their energies agreed within 0.13 meV per atom in nine of ten, but about one magnetic run in fifty ended in another state."}, "notes": ["The moments are spins alone, and a site's is that within a sphere whose radius is about 0.4 of its atom's shortest bond.", "The polarisation is averaged over about 0.1 eV.", "Moments that are too large can reverse the polarisation's sign, as they do in iron.", "r²SCAN puts the magnetic metals Cr, Fe and Co too low in energy beside many of their compounds, so one that has been made can seem unstable, most of all where that element is among its competing phases.", "In our tests r²SCAN made most magnetic metals' net moments too large, a few by over half. A weak moment can be several times too large, and even a large one may not be real.", "r²SCAN's large moments on Mn made several metals' volumes over 5% too large in our tests."], "caution": "Some of these results are doubtful; see the notes after them.", "structure": {"cell": {"a": 4.098, "c": 2.966}, "sites": [["Cr", "1a", 0, 0, 0], ["Mn", "2e", 0, 0.5, 0.5], ["Fe", "1c", 0.5, 0.5, 0]], "relaxed_in": "r²SCAN", "starting_structure": "a calculated one from the Alexandria database"}, "values": {"magnetic_order": "ferrimagnetic", "kind_of_order_is_decided_in_this_method": true, "net_moment_μB_per_formula_unit": 4.01, "magnetisation_T": 0.94, "site_moments_μB": {"Cr": -2.79, "Mn": 3.2, "Fe": 0.74}, "spin_polarisation_at_fermi_level_percent": 93, "list_of_orders": [{"order": "the ground state's order (spins opposed in all of the Cr–Mn pairs at 2.53 Å, none of the Fe–Mn pairs at 2.53 Å and all of the Cr–Fe pairs at 2.90 Å)", "energy_meV_per_magnetic_atom": 0}, {"order": "the ground state's order (spins opposed in all of the Cr–Mn pairs at 2.53 Å, none of the Fe–Mn pairs at 2.53 Å and all of the Cr–Fe pairs at 2.90 Å) with other moments on Fe", "energy_meV_per_magnetic_atom": 14.0}, {"order": "Cr and Fe opposed to Mn (spins opposed in all of the Cr–Mn pairs at 2.53 Å, all of the Fe–Mn pairs at 2.53 Å and none of the Cr–Fe pairs at 2.90 Å) (2.4 μB on Fe)", "energy_meV_per_magnetic_atom": 187}]}, "ground_state": {"method": "r²SCAN", "program": "dft", "energy_above_hull_meV_per_atom": 52}, "notes_on_the_results": {"notes": ["By their coarse meshes of k-points, the list's energies can be several meV off.", "Spins are opposed in all of the Cr–Mn pairs at 2.53 Å and in none of the Fe–Mn pairs at 2.53 Å.", "This is the lowest state found from 17 collinear starts. The list's distances and energies, per Cr or Mn or Fe atom, are from rougher runs with fewer k-points, on the structure relaxed from parallel spins. Some spins of a parallel start turned over by themselves, so there is no relaxed parallel state to compare with. The list leaves out further states, from +205 up."]}}